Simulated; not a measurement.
{"formula": "Ag2GeTeO6", "space_group": "R3", "property": "Seebeck coefficient against doping and temperature", "of": {"carriers": "holes"}, "method": {"name": "Boltzmann equation at a constant relaxation time, on r²SCAN's bands with spin–orbit coupling", "program": "The DFT code and BoltzTraP2 26.3.1", "known_error": "In our tests on 18 doped crystals with gaps under 1 eV in r²SCAN, it missed 76 measured coefficients by 24 μV/K in the median, and nine in ten by under 100."}, "notes": ["BoltzTraP2 interpolated the bands from 277 k-points that symmetry leaves distinct, and misses further points near the edges by about 1 meV.", "Each mass is that of one parabolic band with as many holes and the same conductivity or Seebeck coefficient. Those are of the holes alone, and count the undoped crystal's own among them.", "The values without an axis are for grains of all orientations side by side.", "While one sign of carrier conducts, the coefficient depends on how the relaxation time changes with energy, and not on its length. The second set of values has scattering in proportion to the density of states, which in doped crystals missed measurements by more, nearly always falling short, and sometimes had the wrong sign.", "Doping only moves the Fermi level in the static crystal's bands, which is crude at 10²¹ per cm³. Phonon drag and polarons are left out, and whether the crystal can be so doped or so heated isn't calculated.", "The remaining notes are on the crystal's structure and ground state.", "r²SCAN puts Cu's and Ag's filled d levels too high, so such a compound's gap is typically 0.8 to 1.5 eV too narrow, and can close."], "caution": "Some of these results are doubtful; see the notes after them.", "structure": {"cell": {"a": 5.115, "c": 17.043}, "sites": [["Ag", "3a", 0, 0, 0], ["Ag", "3a", 0, 0, 0.2862], ["Ge", "3a", 0, 0, 0.4788], ["Te", "3a", 0, 0, 0.8062], ["O", "9b", 0.0096, 0.3891, 0.0786], ["O", "9b", 0.0504, 0.7169, 0.5388]], "relaxed_in": "r²SCAN", "starting_structure": "a calculated one, made by putting other elements into a structure from the Materials Project or the Crystallography Open Database and relaxing it with the learned potential PET-OMat"}, "values": {"net_doping_per_cm3": [1e+18, 1e+19, 1e+20, 1e+21], "seebeck_coefficient_microvolt_per_K": {"300 K": [747, 549, 351, 160], "600 K": [764, 612, 414, 216], "900 K": [-270, 439, 440, 243]}, "seebeck_coefficient_with_scattering_by_density_of_states_microvolt_per_K": {"300 K": [710, 512, 316, 131], "600 K": [-503, 526, 385, 190], "900 K": [-424, -514, 204, 223]}, "seebeck_coefficient_by_axis_microvolt_per_K": {"a": {"300 K": [744, 546, 348, 158], "600 K": [739, 609, 411, 214], "900 K": [-333, 356, 436, 241]}, "c": {"300 K": [750, 551, 354, 162], "600 K": [785, 614, 416, 218], "900 K": [-158, 516, 443, 245]}}, "conductivity_over_relaxation_time_1e18_per_ohm_m_s": {"300 K": [0.013, 0.13, 1.3, 13], "600 K": [0.011, 0.11, 1.1, 10], "900 K": [0.1, 0.11, 0.87, 8.3]}, "conductivity_over_relaxation_time_by_axis_1e18_per_ohm_m_s": {"a": {"300 K": [0.0092, 0.092, 0.92, 8.6], "600 K": [0.0077, 0.074, 0.73, 7.0], "900 K": [0.099, 0.077, 0.59, 5.6]}, "c": {"300 K": [0.021, 0.21, 2.1, 20], "600 K": [0.018, 0.18, 1.8, 17], "900 K": [0.11, 0.16, 1.4, 14]}}, "undoped_seebeck_coefficient_microvolt_per_K": {"600 K": -489, "900 K": -337}, "undoped_seebeck_coefficient_with_scattering_by_density_of_states_microvolt_per_K": {"600 K": -616, "900 K": -395}, "undoped_seebeck_coefficient_by_axis_microvolt_per_K": {"a": {"600 K": -544, "900 K": -372}, "c": {"600 K": -383, "900 K": -269}}, "undoped_conductivity_over_relaxation_time_1e18_per_ohm_m_s": {"600 K": 0.0059, "900 K": 0.14}, "undoped_conductivity_over_relaxation_time_by_axis_1e18_per_ohm_m_s": {"a": {"600 K": 0.0058, "900 K": 0.13}, "c": {"600 K": 0.0061, "900 K": 0.14}}, "undoped_carriers_of_each_sign_per_cm3": {"600 K": 5.6e+16, "900 K": 1.4e+18}, "fermi_level_below_the_valence_band_top_eV": {"300 K": [-0.16, -0.11, -0.04, 0.03], "600 K": [-0.38, -0.26, -0.14, -0.01], "900 K": [-0.57, -0.44, -0.26, -0.07]}, "conductivity_mass_in_electron_masses": {"300 K": [2.1, 2.1, 2.1, 2.2], "600 K": [2.6, 2.6, 2.6, 2.7], "900 K": [3.2, 3.2, 3.2, 3.4]}, "seebeck_mass_in_electron_masses": {"300 K": [7.1, 7.1, 7.1, 6.7], "600 K": [5.8, 5.8, 5.8, 5.5], "900 K": [4.8, 4.8, 4.8, 4.6]}, "highest_power_factor_over_relaxation_time_1e10_W_per_m_K2_s": {"300 K": 32, "600 K": 48, "900 K": 49}, "doping_at_that_power_factor_per_cm3": {"300 K": 9e+20, "600 K": 1e+21, "900 K": 1e+21}, "seebeck_coefficient_at_that_power_factor_microvolt_per_K": {"300 K": 166, "600 K": 216, "900 K": 243}, "gap_of_these_bands_eV": 0.8}, "ground_state": {"method": "r²SCAN", "program": "dft", "energy_above_hull_meV_per_atom": 0, "magnetic_order": "none"}, "notes_on_the_results": {"notes": ["The undoped crystal's own electrons and holes change the coefficient by 10 μV/K or more up to 10¹⁸ per cm³ at 600 K and up to 10¹⁹ at 900 K, and the second set's often at heavier doping and lower temperature too. Those values, of which some even have their sign reversed, hang on the gap, and on giving electrons and holes the same relaxation time. r²SCAN usually makes a gap too narrow. HSE06 gives these bands a gap of 1.97 eV.", "The bands have a gap of 0.80 eV, against a gap of 0.84 eV without spin–orbit coupling.", "Within 0.3 eV of their top, the valence bands have maxima at Γ (one valley), at Γ (one valley, 0.02 eV lower) and at the zone-boundary point k = (0.5, 0, 0.5) (3 valleys, in one spin–orbit branch, 0.30 eV lower). Here k is in the reciprocal axes of the conventional cell. Valleys with a barrier of under 15 meV between them count as one. Where the coupling parts the spins, a valley that is named for a point may lie beside it.", "The undoped values hang on the gap, and the coefficient above all on the assumption that electrons and holes have the same relaxation time. At 600 K they hold only for a perfect crystal, since a real one's defects can outnumber so few carriers. At 300 K the gap is too wide for the sums to give them.", "The highest power factor is sought among the dopings of 10¹⁷ to 10²¹ per cm³ that give the coefficient the carriers' own sign, and leave the Fermi level within 0.5 eV of the gap. At 600 and 900 K it is still rising at one of those limits."]}, "run_times": {"this_property": ["r²SCAN+SOC single point with band energies, 3 runs (10 atoms, 196 k-points): from 14 s (bands at 56 k-points) to 95 s (bands at 225 k-points) on 16 vCPUs, summing to 2.1 min.", "BoltzTraP2, band interpolation and Boltzmann transport (10 atoms, 14 bands, 277 irreducible k-points): 10 s on 4 vCPUs (AMD EPYC).", "BoltzTraP2, band interpolation and search for valleys (10 atoms, 14 bands, 277 irreducible k-points): 3 s on 4 vCPUs (AMD EPYC).", "Together these used 34 vCPU-minutes."]}}